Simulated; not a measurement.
{"formula": "CsRbTl2F4", "space_group": "P2/m", "property": "electric field gradients and quadrupole couplings", "method": {"name": "r²SCAN", "program": "dft", "known_error": "In our tests on 74 crystals, 83 quadrupole couplings of various elements lay typically 10% from the measured ones, and within 25% four times in five, though small ones can be far off."}, "notes": ["The gradients are for atoms at rest. Vzz is the tensor's principal value of largest size. A coupling is the size of eQVzz/h, for the isotope's tabulated quadrupole moment Q (Stone, IAEA, INDC(NDS)-0833, 2021). A site's number counts its element's sites in the structure's order.", "Spin–orbit coupling is left out, which can move the gradients at and beside Tl. In our tests it moved some heavy elements' by next to nothing, and Bi's in Bi₂Se₃ by over half.", "We haven't compared a gradient at Tl1 and Tl2 with measurement, so the known error doesn't cover it.", "The remaining notes are on the crystal's structure and ground state.", "Without spin–orbit coupling, the gap in r²SCAN of a halide of Tl or Pb is typically about 10% too narrow.", "With spin–orbit coupling a gap in r²SCAN is usually too narrow, so it needn't be nearer the real one than the gap without."], "caution": "Some of these results are doubtful; see the notes after them.", "structure": {"cell": {"a": 6.965, "b": 4.02, "c": 7.004, "beta": 109.34}, "sites": [["Cs", "1a", 0, 0, 0], ["Rb", "1e", 0.5, 0.5, 0], ["Tl", "1f", 0, 0.5, 0.5], ["Tl", "1g", 0.5, 0, 0.5], ["F", "2m", 0.2555, 0, 0.7436], ["F", "2n", 0.2623, 0.5, 0.2631]], "relaxed_in": "r²SCAN", "starting_structure": "a calculated one from the Alexandria database"}, "values": {"sites": {"Cs": {"Vzz_1e21_V_per_m2": -3.98, "asymmetry": 0.62, "isotope": "133Cs", "quadrupole_coupling_size_MHz": 0.33, "highest_NQR_line_MHz": 0.068}, "Rb": {"Vzz_1e21_V_per_m2": -2.6, "asymmetry": 0.57, "Vzz_axis": "at 47° to its shortest bond (to F)", "isotope": "87Rb", "quadrupole_coupling_size_MHz": 8.38, "highest_NQR_line_MHz": 4.41}, "Tl1": {"Vzz_1e21_V_per_m2": 3.02, "asymmetry": 0.69}, "Tl2": {"Vzz_1e21_V_per_m2": 2.16, "asymmetry": 0.96}, "F1": {"Vzz_1e21_V_per_m2": -0.7, "asymmetry": 0.04}, "F2": {"Vzz_1e21_V_per_m2": 0.7, "asymmetry": 0.32}}}, "ground_state": {"method": "r²SCAN", "program": "dft", "energy_above_hull_meV_per_atom": 42, "magnetic_order": "none"}, "notes_on_the_results": {"notes": ["Where the asymmetry is near 1, Vzz's sign and axis say little."]}, "run_times": {"this_property": ["r²SCAN single point with electric field gradients (8 atoms, 224 k-points): 11 s on 4 vCPUs (AMD EPYC)."]}}